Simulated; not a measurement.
{"material": "amorphous AlTaO₄ on InP", "family": "amorphous insulators on silicon, germanium and other cubic channels", "design": {"channel": "InP", "host": "Ta", "guest": "Al", "share": 0.5, "nitrogen": 0}, "what": "one periodic stack of amorphous AlTaO₄ and InP(001), with two interfaces", "formula": "Al25In48Ta25O112P40", "method": "A stack is periodic, with two abrupt interfaces on InP(001), and has no native oxide, interlayer, hydrogen or fixed charge. Both of the channel's faces end in In. The insulator has just enough extra anions to take the electrons of the faces' cut bonds. The insulator was melted and quenched between the faces by the learned potential PET-MAD, with every mass set to 25 u, under restraints that keep the channel whole, its back bonds free of anions, the anions apart and the film unpolarised. Then r²SCAN relaxed it for up to about eight steps at one k-point, with the channel's inner planes held, and lined up the two sides by the potentials at their atoms. The insulator's edges are medians over 6 cells of the glass alone, which PET-MAD quenched and r²SCAN relaxed. They are from PBE0 with 1/ε∞ of exact exchange, in one snapshot of PET-MAD's zero-point and 300 K vibrations. The channel's edges are HSE06's at r²SCAN's lattice, with the valence edge raised as spin–orbit coupling raises r²SCAN's. The code is our DFT code, but for the channel's lattice and spin–orbit shift and the glass's ε∞, which are VASP's.", "check_against_measurements": {"summary": "This method failed its check, against internal photoemission from one group on 12 channels and photoemission from seven groups on silicon. Between channels, a change in the insulator's conduction edge over the channel's valence edge was 0.68 eV off (root mean square), where 0.5 was allowed and predicting no change gives 0.70. A change of insulator was 0.69 eV off for electrons, against 0.64, and 0.87 for holes, against 0.92. Without silica, both were about twice as far off as predicting no change. Against internal photoemission, the conduction edges of insulators other than silica lay 0.5 eV too low on silicon, on average, and 0.5 eV too high on germanium. Barriers for holes were 0.7 eV too high on average, and Al₂O₃'s and HfO₂'s on silicon 0.9 to 2.3 eV too high. Nine of the alloy channels weren't compared, SiGe among them. The channel's gap, which the barrier for electrons subtracts, is unchecked, as are the density, the permittivity and the bonds.", "properties": {}}, "caveats": ["The potential feels no long-range field, and it sets where the ions near the interface end up, and so the interface's dipole. Melting eight pairs again in r²SCAN moved their mean barriers by up to 0.7 eV, and the standard errors leave that out.", "A stack has a gap if r²SCAN gives it over 0.3 eV at its one k-point. The others are averaged in, and the mean is unsound if they are the majority.", "By our own rule, a cell is partly crystallised if its cations' strongest Bragg peak is over half a perfect crystal's. Glassy ones have 0.15 to 0.4 of it, and some lie between.", "The hybrid's gaps of these glasses can miss those of real films by about 2 eV either way. Silica's is 9.9 eV against a measured 8.9 (Afanas'ev and Stesmans, 2000)."], "against_photoemission": "This very pair wasn't compared. In the check's Al₂O₃ on InP, the insulator's conduction edge over the channel's valence edge is within 0.1 eV of one group's measured value, and the barrier for holes is 1.08 eV above what follows from that group's gap of the insulator. This design may miss by another amount.", "this_stack": {"electron_barrier_ev": 2.786, "hole_barrier_ev": 2.246, "r2scan_gap_at_one_k_point_ev": 1.719}, "mean_of_all_stacks": {"electron_barrier_ev": 2.459, "hole_barrier_ev": 2.573, "percent_with_a_gap": 100.0}, "partly_crystallised": false, "strongest_bragg_peak_of_the_cations": 0.221, "mean_atom_of_the_channel_faces": {"bonds_to_insulator_anions": 2.562, "bonds_to_insulator_cations": 0.25, "bonds_along_the_face": 0.0, "share_with_under_four_bonds": 0.0}, "largest_force_left_ev_angstrom": 0.171, "quench_ps": 14.1, "structure_from_learned_potential": {"lattice_angstrom": [[11.81, 0.0, 0.0], [0.0, 11.81, 0.0], [0.0, 0.0, 33.721]], "sites_fractional": [["In", 0.0017, 0.025, 0.4282], ["In", 0.2552, 0.2295, 0.4375], ["In", 0.0029, 0.4823, 0.4322], ["In", 0.2584, 0.7634, 0.4281], ["In", 0.5228, 0.9763, 0.4431], ["In", 0.7598, 0.2823, 0.4334], ["In", 0.4747, 0.466, 0.4452], ["In", 0.7727, 0.7667, 0.4413], ["P", 0.1396, 0.3674, 0.3928], ["P", 0.3922, 0.1058, 0.3982], ["P", 0.1237, 0.8847, 0.3908], ["P", 0.3802, 0.6156, 0.396], ["P", 0.6187, 0.3884, 0.3943], ["P", 0.8694, 0.1414, 0.3878], ["P", 0.6358, 0.8634, 0.3931], ["P", 0.8805, 0.6274, 0.3975], ["In", 0.0061, 0.256, 0.3481], ["In", 0.2581, 0.0049, 0.3496], ["In", 0.0004, 0.7504, 0.3498], ["In", 0.2531, 0.5015, 0.3497], ["In", 0.5016, 0.2472, 0.3524], ["In", 0.7507, 0.0012, 0.3495], ["In", 0.4995, 0.7455, 0.3507], ["In", 0.7513, 0.5058, 0.3506], ["P", 0.125, 0.125, 0.3064], ["P", 0.375, 0.375, 0.3064], ["P", 0.125, 0.625, 0.3064], ["P", 0.375, 0.875, 0.3064], ["P", 0.625, 0.125, 0.3064], ["P", 0.875, 0.375, 0.3064], ["P", 0.625, 0.625, 0.3064], ["P", 0.875, 0.875, 0.3064], ["In", 0.0, 0.0, 0.2627], ["In", 0.25, 0.25, 0.2627], ["In", 0.0, 0.5, 0.2627], ["In", 0.25, 0.75, 0.2627], ["In", 0.5, 0.0, 0.2627], ["In", 0.75, 0.25, 0.2627], ["In", 0.5, 0.5, 0.2627], ["In", 0.75, 0.75, 0.2627], ["P", 0.125, 0.375, 0.2189], ["P", 0.375, 0.125, 0.2189], ["P", 0.125, 0.875, 0.2189], ["P", 0.375, 0.625, 0.2189], ["P", 0.625, 0.375, 0.2189], ["P", 0.875, 0.125, 0.2189], ["P", 0.625, 0.875, 0.2189], ["P", 0.875, 0.625, 0.2189], ["In", 0.0, 0.25, 0.1751], ["In", 0.25, 0.0, 0.1751], ["In", 0.0, 0.75, 0.1751], ["In", 0.25, 0.5, 0.1751], ["In", 0.5, 0.25, 0.1751], ["In", 0.75, 0.0, 0.1751], ["In", 0.5, 0.75, 0.1751], ["In", 0.75, 0.5, 0.1751], ["P", 0.125, 0.125, 0.1313], ["P", 0.375, 0.375, 0.1313], ["P", 0.125, 0.625, 0.1313], ["P", 0.375, 0.875, 0.1313], ["P", 0.625, 0.125, 0.1313], ["P", 0.875, 0.375, 0.1313], ["P", 0.625, 0.625, 0.1313], ["P", 0.875, 0.875, 0.1313], ["In", 1.0, 0.9994, 0.0856], ["In", 0.2437, 0.257, 0.0862], ["In", 0.0068, 0.4919, 0.0857], ["In", 0.2495, 0.7526, 0.0893], ["In", 0.4926, 0.0091, 0.0874], ["In", 0.7526, 0.248, 0.0867], ["In", 0.4954, 0.507, 0.0884], ["In", 0.7516, 0.7516, 0.0883], ["P", 0.1291, 0.3758, 0.0359], ["P", 0.3673, 0.1327, 0.042], ["P", 0.146, 0.8875, 0.0445], ["P", 0.374, 0.6359, 0.0443], ["P", 0.629, 0.3849, 0.0473], ["P", 0.8747, 0.1249, 0.0373], ["P", 0.6283, 0.8867, 0.0482], ["P", 0.8874, 0.6329, 0.0469], ["In", 0.0349, 0.2108, 0.9936], ["In", 0.2708, 0.9983, 0.9887], ["In", 0.024, 0.754, 0.0071], ["In", 0.247, 0.5378, 0.9923], ["In", 0.4731, 0.2899, 0.0081], ["In", 0.7305, 0.0097, 0.9973], ["In", 0.5011, 0.7688, 0.0048], ["In", 0.7527, 0.5147, 0.006], ["Ta", 0.3694, 0.6863, 0.8299], ["Al", 0.074, 0.7545, 0.8374], ["Ta", 0.9072, 0.0318, 0.7556], ["Ta", 0.2046, 0.5558, 0.6157], ["Al", 0.6344, 0.7686, 0.793], ["O", 0.7089, 0.1539, 0.4701], ["O", 0.8297, 0.5182, 0.7818], ["O", 0.7023, 0.7234, 0.8864], ["O", 0.9348, 0.347, 0.856], ["Al", 0.7123, 0.7286, 0.7043], ["O", 0.9022, 0.4817, 0.6802], ["O", 0.1082, 0.0615, 0.9708], ["O", 0.3914, 0.3194, 0.4576], ["O", 0.126, 0.1167, 0.4565], ["Al", 0.0767, 0.9503, 0.9348], ["O", 0.1197, 0.8995, 0.8246], ["O", 0.2499, 0.8731, 0.7462], ["O", 0.0341, 0.1106, 0.7477], ["Al", 0.5422, 0.2544, 0.7918], ["Al", 0.4513, 0.4144, 0.9345], ["O", 0.0761, 0.153, 0.8318], ["O", 0.8658, 0.9213, 0.6318], ["Al", 0.9718, 0.6383, 0.6812], ["O", 0.7017, 0.8221, 0.6627], ["O", 0.7689, 0.2652, 0.9096], ["Ta", 0.733, 0.4468, 0.6811], ["O", 0.3964, 0.2998, 0.8024], ["Ta", 0.7982, 0.036, 0.4895], ["O", 0.2853, 0.0612, 0.7774], ["Al", 0.1847, 0.821, 0.6439], ["O", 0.0173, 0.9924, 0.8917], ["O", 0.4416, 0.0705, 0.7075], ["Al", 0.253, 0.7639, 0.9179], ["O", 0.7419, 0.4444, 0.4966], ["O", 0.9113, 0.9894, 0.8093], ["O", 0.6254, 0.3283, 0.6694], ["O", 0.7866, 0.1266, 0.6109], ["O", 0.6389, 0.946, 0.5912], ["O", 0.5529, 0.3135, 0.9523], ["O", 0.9093, 0.2972, 0.7872], ["Ta", 0.4898, 0.9802, 0.8347], ["Ta", 0.0315, 0.3838, 0.6601], ["Ta", 0.2999, 0.9999, 0.7135], ["Ta", 0.7102, 0.7414, 0.9413], ["O", 0.7891, 0.5102, 0.86], ["O", 0.7705, 0.7134, 0.8073], ["Ta", 0.0994, 0.1623, 0.5133], ["O", 0.8704, 0.658, 0.6348], ["Ta", 0.8928, 0.3946, 0.5159], ["O", 0.4078, 0.8356, 0.462], ["O", 0.3663, 0.8794, 0.8205], ["Ta", 0.168, 0.5792, 0.5092], ["O", 0.4894, 0.9822, 0.8904], ["O", 0.6699, 0.5865, 0.691], ["O", 0.6524, 0.5664, 0.5598], ["Al", 0.1229, 0.2256, 0.7219], ["O", 0.3694, 0.5346, 0.8409], ["Ta", 0.7859, 0.5745, 0.5892], ["O", 0.1007, 0.6264, 0.9688], ["Al", 0.9774, 0.9224, 0.6683], ["O", 0.2028, 0.352, 0.8386], ["O", 0.0226, 0.5184, 0.4931], ["Ta", 0.5273, 0.2068, 0.6887], ["O", 0.007, 0.6935, 0.7926], ["O", 0.8007, 0.1391, 0.7405], ["O", 0.1563, 0.8951, 0.5997], ["O", 0.4338, 0.925, 0.9806], ["Al", 0.4933, 0.0057, 0.9423], ["O", 0.5081, 0.5348, 0.9163], ["O", 0.9112, 0.927, 0.7144], ["O", 0.319, 0.1289, 0.8496], ["O", 0.4097, 0.2592, 0.655], ["O", 0.755, 0.8838, 0.9558], ["O", 0.2118, 0.6966, 0.8106], ["O", 0.9437, 0.3005, 0.626], ["Ta", 0.8928, 0.3683, 0.9163], ["Al", 0.4515, 0.6636, 0.9226], ["O", 0.6594, 0.6518, 0.9867], ["Ta", 0.3925, 0.1914, 0.8932], ["O", 0.0724, 0.55, 0.6488], ["O", 0.3256, 0.6695, 0.5191], ["O", 0.0463, 0.7887, 0.6656], ["Al", 0.3142, 0.4233, 0.8122], ["O", 0.8951, 0.5167, 0.556], ["Al", 0.8706, 0.6608, 0.7709], ["O", 0.7586, 0.751, 0.5805], ["O", 0.5461, 0.201, 0.8842], ["O", 0.17, 0.3251, 0.6814], ["O", 0.3368, 0.4744, 0.6254], ["O", 0.8023, 0.9677, 0.54], ["O", 0.5415, 0.7682, 0.9416], ["Ta", 0.4547, 0.7294, 0.5015], ["O", 0.2422, 0.2375, 0.5025], ["O", 0.4943, 0.4207, 0.5093], ["O", 0.8293, 0.286, 0.5488], ["O", 0.9855, 0.2891, 0.7081], ["O", 0.9941, 0.5077, 0.9086], ["O", 0.0741, 0.602, 0.7213], ["O", 0.0553, 0.4658, 0.7941], ["O", 0.9977, 0.2765, 0.939], ["Al", 0.3562, 0.3447, 0.5122], ["O", 0.7519, 0.458, 0.6222], ["O", 0.1729, 0.0487, 0.5412], ["O", 0.2714, 0.5068, 0.7712], ["O", 0.6492, 0.7881, 0.7439], ["Al", 0.2799, 0.1922, 0.8014], ["O", 0.3761, 0.7393, 0.8835], ["O", 0.0072, 0.8233, 0.9505], ["O", 0.1711, 0.2672, 0.7712], ["O", 0.9031, 0.3535, 0.4576], ["O", 0.8547, 0.6626, 0.9428], ["Ta", 0.7159, 0.006, 0.6334], ["O", 0.6081, 0.8909, 0.8219], ["Ta", 0.1312, 0.5833, 0.7711], ["O", 0.8597, 0.6903, 0.7189], ["O", 0.3732, 0.4177, 0.9794], ["O", 0.2354, 0.1578, 0.613], ["Al", 0.6162, 0.4997, 0.516], ["O", 0.3577, 0.3396, 0.9024], ["O", 0.2068, 0.117, 0.7026], ["Al", 0.8024, 0.6608, 0.8556], ["Ta", 0.061, 0.3058, 0.8186], ["Al", 0.0261, 0.0135, 0.8423], ["Al", 0.8056, 0.7873, 0.6286], ["O", 0.3218, 0.6659, 0.95], ["Al", 0.8903, 0.2122, 0.5891], ["Ta", 0.6858, 0.8523, 0.5409], ["O", 0.6275, 0.0883, 0.6684], ["O", 0.9422, 0.102, 0.4922], ["O", 0.0332, 0.3092, 0.522], ["O", 0.5284, 0.1113, 0.8079], ["Ta", 0.8038, 0.4046, 0.8174], ["O", 0.262, 0.4621, 0.4992], ["O", 0.2755, 0.9137, 0.6683], ["O", 0.7404, 0.7557, 0.501], ["O", 0.3786, 0.1113, 0.9417], ["O", 0.6346, 0.9539, 0.4923], ["O", 0.7619, 0.3711, 0.7282], ["Ta", 0.1264, 0.0498, 0.5994], ["O", 0.943, 0.712, 0.8671], ["O", 0.0459, 0.0392, 0.648], ["O", 0.5263, 0.8039, 0.5423], ["O", 0.1474, 0.3862, 0.6106], ["O", 0.5521, 0.6138, 0.482], ["O", 0.506, 0.6941, 0.8046], ["O", 0.3519, 0.3178, 0.566], ["O", 0.006, 0.1331, 0.5702], ["O", 0.1389, 0.7192, 0.8877], ["O", 0.853, 0.9278, 0.4515], ["Ta", 0.0035, 0.659, 0.921], ["Al", 0.2422, 0.9246, 0.7938], ["Ta", 0.297, 0.3102, 0.6172], ["O", 0.6631, 0.3331, 0.8102], ["O", 0.1555, 0.6863, 0.4682], ["Al", 0.8648, 0.2731, 0.7379], ["O", 0.1512, 0.5978, 0.5644], ["O", 0.8269, 0.4336, 0.9603], ["O", 0.2221, 0.8981, 0.9357], ["Al", 0.6386, 0.2182, 0.9253], ["O", 0.62, 0.087, 0.9541], ["O", 0.2515, 0.6937, 0.6342], ["O", 0.539, 0.2577, 0.7401]]}, "structure_after_r2scan": {"lattice_angstrom": [[11.81, 0.0, 0.0], [0.0, 11.81, 0.0], [0.0, 0.0, 33.721]], "sites_fractional": [["In", 0.9973, 0.0183, 0.4297], ["In", 0.2537, 0.2301, 0.4396], ["In", 0.0156, 0.4937, 0.4376], ["In", 0.2559, 0.736, 0.4344], ["In", 0.5188, 0.9695, 0.4449], ["In", 0.7517, 0.2867, 0.4431], ["In", 0.4623, 0.4604, 0.4328], ["In", 0.7486, 0.7563, 0.4396], ["P", 0.1333, 0.3643, 0.3941], ["P", 0.3896, 0.1042, 0.4005], ["P", 0.126, 0.8725, 0.3966], ["P", 0.3764, 0.6165, 0.3903], ["P", 0.6211, 0.3743, 0.3932], ["P", 0.8654, 0.1418, 0.3917], ["P", 0.6305, 0.8693, 0.3912], ["P", 0.8752, 0.6214, 0.3998], ["In", 0.0012, 0.2518, 0.3497], ["In", 0.2531, 0.9987, 0.352], ["In", 0.9978, 0.7476, 0.3519], ["In", 0.2446, 0.4941, 0.3491], ["In", 0.4977, 0.2405, 0.3517], ["In", 0.7542, 0.0043, 0.35], ["In", 0.4995, 0.7484, 0.3492], ["In", 0.7501, 0.502, 0.3512], ["P", 0.125, 0.125, 0.3064], ["P", 0.375, 0.375, 0.3064], ["P", 0.125, 0.625, 0.3064], ["P", 0.375, 0.875, 0.3064], ["P", 0.625, 0.125, 0.3064], ["P", 0.875, 0.375, 0.3064], ["P", 0.625, 0.625, 0.3064], ["P", 0.875, 0.875, 0.3064], ["In", 0.0, 0.0, 0.2627], ["In", 0.25, 0.25, 0.2627], ["In", 0.0, 0.5, 0.2627], ["In", 0.25, 0.75, 0.2627], ["In", 0.5, 0.0, 0.2627], ["In", 0.75, 0.25, 0.2627], ["In", 0.5, 0.5, 0.2627], ["In", 0.75, 0.75, 0.2627], ["P", 0.125, 0.375, 0.2189], ["P", 0.375, 0.125, 0.2189], ["P", 0.125, 0.875, 0.2189], ["P", 0.375, 0.625, 0.2189], ["P", 0.625, 0.375, 0.2189], ["P", 0.875, 0.125, 0.2189], ["P", 0.625, 0.875, 0.2189], ["P", 0.875, 0.625, 0.2189], ["In", 0.0, 0.25, 0.1751], ["In", 0.25, 0.0, 0.1751], ["In", 0.0, 0.75, 0.1751], ["In", 0.25, 0.5, 0.1751], ["In", 0.5, 0.25, 0.1751], ["In", 0.75, 0.0, 0.1751], ["In", 0.5, 0.75, 0.1751], ["In", 0.75, 0.5, 0.1751], ["P", 0.125, 0.125, 0.1313], ["P", 0.375, 0.375, 0.1313], ["P", 0.125, 0.625, 0.1313], ["P", 0.375, 0.875, 0.1313], ["P", 0.625, 0.125, 0.1313], ["P", 0.875, 0.375, 0.1313], ["P", 0.625, 0.625, 0.1313], ["P", 0.875, 0.875, 0.1313], ["In", 0.9975, 0.0009, 0.0855], ["In", 0.2415, 0.2594, 0.0861], ["In", 0.004, 0.4936, 0.0859], ["In", 0.248, 0.7538, 0.0893], ["In", 0.4896, 0.0115, 0.0875], ["In", 0.7499, 0.2503, 0.0867], ["In", 0.4946, 0.507, 0.0882], ["In", 0.7484, 0.7539, 0.0882], ["P", 0.125, 0.3784, 0.0357], ["P", 0.3623, 0.1332, 0.0417], ["P", 0.1419, 0.8873, 0.0444], ["P", 0.3709, 0.6356, 0.0444], ["P", 0.6255, 0.3849, 0.0463], ["P", 0.8689, 0.1254, 0.0375], ["P", 0.6237, 0.8884, 0.0481], ["P", 0.8812, 0.6318, 0.0468], ["In", 0.0282, 0.2128, 0.9949], ["In", 0.261, 0.9993, 0.9888], ["In", 0.0176, 0.7525, 0.0076], ["In", 0.2412, 0.5402, 0.9924], ["In", 0.4668, 0.2915, 0.0077], ["In", 0.7221, 0.0127, 0.997], ["In", 0.4941, 0.772, 0.0049], ["In", 0.7449, 0.5192, 0.0045], ["Ta", 0.3458, 0.6864, 0.8302], ["Al", 0.0541, 0.7523, 0.837], ["Ta", 0.8802, 0.0201, 0.7571], ["Ta", 0.1825, 0.5426, 0.6178], ["Al", 0.6094, 0.7631, 0.7912], ["O", 0.7142, 0.1355, 0.4708], ["O", 0.8119, 0.5162, 0.7795], ["O", 0.6916, 0.7289, 0.8861], ["O", 0.9136, 0.3453, 0.8556], ["Al", 0.6817, 0.7111, 0.7015], ["O", 0.8744, 0.4658, 0.6786], ["O", 0.0969, 0.0618, 0.972], ["O", 0.3574, 0.3555, 0.461], ["O", 0.1261, 0.1087, 0.4575], ["Al", 0.0636, 0.9511, 0.9359], ["O", 0.096, 0.8992, 0.8266], ["O", 0.2228, 0.8701, 0.7497], ["O", 0.0084, 0.0955, 0.7479], ["Al", 0.5262, 0.2532, 0.7919], ["Al", 0.4437, 0.4171, 0.9342], ["O", 0.0477, 0.1482, 0.8339], ["O", 0.839, 0.9004, 0.6317], ["Al", 0.9429, 0.6212, 0.6806], ["O", 0.6721, 0.8031, 0.659], ["O", 0.7613, 0.2587, 0.9106], ["Ta", 0.7062, 0.4303, 0.6791], ["O", 0.3814, 0.3014, 0.8014], ["Ta", 0.7969, 0.0175, 0.4928], ["O", 0.2657, 0.0625, 0.7801], ["Al", 0.1578, 0.8019, 0.6479], ["O", 0.995, 0.9918, 0.8943], ["O", 0.4226, 0.0521, 0.7097], ["Al", 0.2382, 0.7648, 0.9182], ["O", 0.7328, 0.3992, 0.4948], ["O", 0.8857, 0.9818, 0.8113], ["O", 0.6055, 0.3057, 0.668], ["O", 0.7629, 0.103, 0.6094], ["O", 0.6068, 0.932, 0.5894], ["O", 0.5451, 0.3155, 0.9516], ["O", 0.8941, 0.298, 0.7858], ["Ta", 0.4667, 0.9814, 0.8342], ["Ta", 0.0041, 0.3686, 0.6586], ["Ta", 0.2768, 0.9883, 0.7151], ["Ta", 0.7004, 0.746, 0.9408], ["O", 0.7703, 0.515, 0.8576], ["O", 0.7491, 0.7136, 0.8054], ["Ta", 0.1032, 0.1402, 0.5149], ["O", 0.845, 0.6409, 0.632], ["Ta", 0.8988, 0.3704, 0.5169], ["O", 0.4309, 0.8093, 0.4587], ["O", 0.3414, 0.877, 0.8222], ["Ta", 0.1742, 0.5614, 0.5139], ["O", 0.4765, 0.9831, 0.8897], ["O", 0.6403, 0.5688, 0.6887], ["O", 0.636, 0.5367, 0.5536], ["Al", 0.0952, 0.2111, 0.7217], ["O", 0.342, 0.5345, 0.8424], ["Ta", 0.7616, 0.5544, 0.5857], ["O", 0.0905, 0.6241, 0.9684], ["Al", 0.945, 0.9016, 0.6705], ["O", 0.193, 0.3298, 0.8355], ["O", 0.028, 0.4945, 0.5015], ["Ta", 0.5074, 0.1884, 0.6903], ["O", 0.9835, 0.6948, 0.7913], ["O", 0.7764, 0.1317, 0.7444], ["O", 0.1294, 0.871, 0.6028], ["O", 0.4243, 0.9277, 0.981], ["Al", 0.4819, 0.0065, 0.9418], ["O", 0.4983, 0.5398, 0.9168], ["O", 0.8749, 0.9147, 0.7157], ["O", 0.3091, 0.1265, 0.8504], ["O", 0.383, 0.2437, 0.6617], ["O", 0.7473, 0.887, 0.9556], ["O", 0.1871, 0.6935, 0.8111], ["O", 0.9164, 0.2813, 0.6259], ["Ta", 0.8838, 0.3638, 0.9166], ["Al", 0.4401, 0.6682, 0.9226], ["O", 0.6504, 0.658, 0.9871], ["Ta", 0.3819, 0.1945, 0.8934], ["O", 0.0457, 0.5359, 0.6493], ["O", 0.3186, 0.6561, 0.5019], ["O", 0.018, 0.7702, 0.6688], ["Al", 0.2961, 0.4224, 0.8123], ["O", 0.876, 0.4936, 0.5554], ["Al", 0.8483, 0.6588, 0.7684], ["O", 0.7281, 0.7312, 0.5765], ["O", 0.5351, 0.203, 0.8842], ["O", 0.1444, 0.3095, 0.6806], ["O", 0.309, 0.4573, 0.6301], ["O", 0.7898, 0.9291, 0.54], ["O", 0.5312, 0.7724, 0.9413], ["Ta", 0.4728, 0.6978, 0.4967], ["O", 0.2507, 0.2119, 0.5045], ["O", 0.4978, 0.3426, 0.5219], ["O", 0.8267, 0.2565, 0.5463], ["O", 0.9592, 0.2743, 0.707], ["O", 0.9808, 0.5062, 0.9084], ["O", 0.0362, 0.5815, 0.7238], ["O", 0.0382, 0.4684, 0.8024], ["O", 0.9921, 0.2776, 0.9398], ["Al", 0.3522, 0.3196, 0.5218], ["O", 0.7263, 0.4418, 0.6203], ["O", 0.1673, 0.0301, 0.546], ["O", 0.247, 0.504, 0.7717], ["O", 0.619, 0.7697, 0.7415], ["Al", 0.2598, 0.1967, 0.8035], ["O", 0.3607, 0.7387, 0.8837], ["O", 0.9977, 0.8217, 0.9516], ["O", 0.1404, 0.2591, 0.7703], ["O", 0.9133, 0.3485, 0.4593], ["O", 0.8427, 0.6628, 0.9435], ["Ta", 0.6893, 0.9851, 0.6328], ["O", 0.5799, 0.8882, 0.8183], ["Ta", 0.1051, 0.5784, 0.7724], ["O", 0.83, 0.6787, 0.7161], ["O", 0.3676, 0.4204, 0.9795], ["O", 0.2042, 0.1392, 0.6201], ["Al", 0.6005, 0.4407, 0.5159], ["O", 0.348, 0.3434, 0.9025], ["O", 0.1855, 0.106, 0.7043], ["Al", 0.7862, 0.6648, 0.8539], ["Ta", 0.0397, 0.2984, 0.818], ["Al", 0.9988, 0.009, 0.8446], ["Al", 0.7772, 0.7672, 0.6247], ["O", 0.3116, 0.6712, 0.9509], ["Al", 0.8718, 0.1868, 0.5894], ["Ta", 0.6474, 0.846, 0.5414], ["O", 0.6081, 0.0678, 0.6691], ["O", 0.9475, 0.0712, 0.4944], ["O", 0.0355, 0.2834, 0.5261], ["O", 0.5137, 0.1119, 0.809], ["Ta", 0.7866, 0.4066, 0.8166], ["O", 0.2581, 0.4398, 0.5233], ["O", 0.2473, 0.8995, 0.6709], ["O", 0.6542, 0.7389, 0.4934], ["O", 0.3688, 0.1143, 0.9418], ["O", 0.6158, 0.9565, 0.4983], ["O", 0.7371, 0.3612, 0.7275], ["Ta", 0.1033, 0.0271, 0.6037], ["O", 0.9275, 0.7103, 0.8669], ["O", 0.019, 0.0168, 0.6516], ["O", 0.496, 0.775, 0.5438], ["O", 0.1194, 0.3759, 0.6112], ["O", 0.5306, 0.5491, 0.4824], ["O", 0.4828, 0.6882, 0.8053], ["O", 0.3281, 0.2858, 0.5753], ["O", 0.9877, 0.1046, 0.5735], ["O", 0.1241, 0.7197, 0.8881], ["O", 0.8359, 0.9092, 0.4543], ["Ta", 0.9909, 0.6574, 0.9211], ["Al", 0.2181, 0.9281, 0.7966], ["Ta", 0.267, 0.2915, 0.6245], ["O", 0.6464, 0.3333, 0.8097], ["O", 0.141, 0.6243, 0.4592], ["Al", 0.8405, 0.2647, 0.7382], ["O", 0.1493, 0.608, 0.5663], ["O", 0.8146, 0.4313, 0.9593], ["O", 0.2094, 0.9001, 0.9356], ["Al", 0.6286, 0.2169, 0.9251], ["O", 0.6084, 0.0874, 0.9541], ["O", 0.2262, 0.6734, 0.6424], ["O", 0.5225, 0.2456, 0.7403]]}, "definitions": "The barrier for holes is the channel's valence edge less the insulator's, and that for electrons is the insulator's conduction edge less the channel's. By our own rule, the glass's valence edge passes over one filled level for every 20 anions, which in oxides usually puts it 0.2 to 0.7 eV under the highest, and with nitrogen can put it further. Its conduction edge passes over up to as many empty levels that are spread over fewer than ten atoms.", "run_times": ["r²SCAN and HSE06 on the channel's crystal in our DFT code (8 atoms): 28 s on 16 vCPUs (AMD EPYC).", "melt, quench and vibrations of the glass with PET-MAD, 6 runs (108 atoms): 1,697 to 1,790 s each on 4 vCPUs (AMD EPYC).", "r²SCAN relaxation of the glass in our DFT code, 6 runs (108 atoms): 125 to 575 s each on 16 vCPUs (AMD EPYC).", "levels of the glass in our DFT code, once with HSE06 and twice with dielectric-dependent PBE0, 6 runs (108 atoms): 189 to 618 s each on 16 vCPUs (AMD EPYC, Intel Xeon).", "melt and quench of the insulator on the channel with PET-MAD, 10 runs (250 atoms): 1,145 to 1,664 s each on 16 vCPUs (AMD EPYC).", "r²SCAN relaxation of the stack in our DFT code, 10 runs (250 atoms): 210 to 561 s each on 16 vCPUs (AMD EPYC, Intel Xeon)."]}